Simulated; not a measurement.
{"formula": "Sr3Pt2In3", "space_group": "C2/m", "property": "relaxed structure and formation energy", "method": {"name": "r²SCAN", "program": "our DFT code", "known_error": "On alloys and other crystals with few anions or none in our tests, it missed measured formation enthalpies by 0.05 eV per atom and volumes by 1.5% on average. Its competing phases and elements may have used any of our builds. Put on one zero, their energies agreed within 0.13 meV per atom in nine of ten, but about one magnetic run in fifty ended in another state."}, "notes": ["A learned potential took the relaxation's first steps, and DFT finished it. No distortion of lower symmetry was looked for, except any that an order of spins or orbitals brings, so the crystal may be unstable against one.", "The values with spin–orbit coupling rest on a further run, with no atom moved. All the others leave it out. In our tests on six compounds, our DFT code and VASP differed by 0.01 eV per atom on average in the coupling's effect on the formation energy.", "The hull is built from a list of measured and predicted phases of these elements, in the same method. Most of those were relaxed by a learned potential and then loosely by DFT, which in a few left the potential's cell as it was.", "In our tests the cohesive energies of 22 transition metals missed by 0.4 eV per atom on average, and a compound carries its elements' errors in proportion.", "The states at the Fermi level are averaged over about 0.1 eV.", "A label such as Sr1 counts that element's sites, in the structure's order.", "The formation energy is relative to fcc Sr (ferromagnetic in r²SCAN, unlike the real metal; the moments lower that metal by about 8 meV per Sr atom), fcc Pt and tetragonal In.", "Our list of phases has no other structure of this formula, so none was compared."], "structure": {"cell": {"a": 17.959, "b": 4.574, "c": 5.676, "beta": 101.24}, "sites": [["Sr", "2a", 0, 0, 0], ["Sr", "4i", 0.1625, 0, 0.5776], ["Pt", "4i", 0.22, 0, 0.1012], ["In", "2d", 0, 0.5, 0.5], ["In", "4i", 0.3586, 0, 0.9316]], "relaxed_in": "r²SCAN", "before_relaxation": {"source": "a calculated one from the Alexandria database", "space_group": "C2/m", "cell": {"a": 18.059, "b": 4.597, "c": 5.717, "beta": 101.36}, "sites": [["Sr", "2a", 0, 0, 0], ["Sr", "4i", 0.1633, 0, 0.5779], ["Pt", "4i", 0.2205, 0, 0.1032], ["In", "2d", 0, 0.5, 0.5], ["In", "4i", 0.3597, 0, 0.9295]]}}, "values": {"formation_energy_eV_per_atom": -0.741, "energy_above_hull_meV_per_atom": 67, "cohesive_energy_eV_per_atom": 3.73, "band_gap_eV": 0.0, "states_at_fermi_level_per_eV_per_atom": 0.43, "unenhanced_sommerfeld_coefficient_mJ_per_K2_per_mol_of_atoms": 1.0, "density_g_per_cm3": 7.24, "volume_Å3_per_atom": 28.58, "magnetic_order": "none", "formation_energy_with_spin_orbit_eV_per_atom": -0.722, "band_gap_with_spin_orbit_eV": 0.0, "states_at_fermi_level_with_spin_orbit_per_eV_per_atom": 0.43, "dimensions_of_bonding": 3, "is_polar": false, "nearest_neighbours_Å": {"Pt–In": 2.67, "Sr–Pt": 2.95, "Sr–In": 3.38}, "neighbours": {"Sr1": "8 In (4 at 3.38 and 4 at 3.64 Å), 2 Pt at 3.88 Å and 4 Sr (2 at 3.94 and 2 at 4.12 Å)", "Sr2": "4 Pt (1 at 2.95, 1 at 3.08 and 2 at 3.39 Å), 7 In at 3.65 to 3.70 Å and 4 Sr (1 at 3.94 and 3 at 4.12 Å)", "Pt": "3 In (2 at 2.67 and 1 at 2.84 Å), 2 Pt at 2.86 Å and 4 Sr (1 at 2.95, 1 at 3.08 and 2 at 3.39 Å)", "In1": "8 Sr (4 at 3.64 and 4 at 3.67 Å) and 2 In at 3.70 Å", "In2": "3 Pt (2 at 2.67 and 1 at 2.84 Å), 7 Sr at 3.38 to 3.70 Å and 1 In at 3.70 Å"}, "lowest_mixture_of_other_formulas": [{"formula": "Sr2Pt2In", "space_group": "C2/c", "share_of_atoms": 0.625, "formation_energy_eV_per_atom": -0.92, "structure_is_from": "the Materials Project"}, {"formula": "SrIn2", "space_group": "P6_3/mmc", "share_of_atoms": 0.375, "formation_energy_eV_per_atom": -0.621, "structure_is_from": "the Materials Project"}], "energy_above_that_mixture_meV_per_atom": 67}, "notes_on_the_results": {"notes": ["No moments survive from a start with parallel spins."]}, "run_times": {"relaxation_and_ground_state": ["The learned potential PET-MAD, first guess at the structure, which DFT may not use (8 atoms): 12 s on 4 vCPUs (AMD EPYC).", "Our DFT code, r²SCAN single point, 3 runs (8 atoms): from 20 s (48 k-points, spin-polarised) to 38 s (144 k-points, spin-polarised, light settings) on 4 vCPUs (Intel Xeon), summing to 82 s.", "Our DFT code, r²SCAN single point (8 atoms, 405 k-points): 7 s on 16 vCPUs (AMD EPYC).", "Our DFT code, r²SCAN relaxation, 2 runs (8 atoms): 12 s (405 k-points, 4 steps) and 18 s (196 k-points, 7 steps) on 16 vCPUs.", "Our DFT code, r²SCAN single point with band energies (8 atoms, 240 k-points, bands at 282 k-points): 7 s on 16 vCPUs (AMD EPYC).", "Our DFT code, r²SCAN single point with density of states (8 atoms, 100 k-points, 800-point k-mesh for the density of states): 15 s on 16 vCPUs (Intel Xeon).", "Our DFT code, r²SCAN+SOC single point with density of states (8 atoms, 100 k-points, 800-point k-mesh for the density of states): 51 s on 16 vCPUs (Intel Xeon).", "Together these used 36 vCPU-minutes."]}}